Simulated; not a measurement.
{"formula": "Ag3V4O12", "space_group": "P1", "property": "band gap", "method": {"name": "HSE06, without phonons or spin–orbit coupling", "program": "dft", "known_error": "We have no test on such magnets, and in our tests on 44 magnetic insulators of 3d metals HSE06 missed the measured gap by 0.7 eV on average."}, "notes": ["Coordinates of k are in the reciprocal axes of the conventional cell.", "The remaining notes are on the crystal's structure and ground state.", "r²SCAN can choose the wrong magnetic order, or give one to a crystal that really has none."], "structure": {"cell": {"a": 7.08, "b": 8.68, "c": 8.803, "alpha": 75.32, "beta": 81.4, "gamma": 68.64}, "sites": [["Ag", "1a", 0, 0, 0], ["Ag", "1a", -0.0078, 0.1626, 0.577], ["Ag", "1a", 0.3493, 0.2534, 0.1805], ["Ag", "1a", 0.4299, 0.6233, 0.0862], ["Ag", "1a", 0.5087, 0.9981, 0.9796], ["Ag", "1a", 0.923, 0.6231, 0.0894], ["V", "1a", 0.109, 0.5496, 0.4524], ["V", "1a", 0.126, 0.3588, 0.8313], ["V", "1a", 0.2312, 0.8904, 0.3429], ["V", "1a", 0.2482, 0.6936, 0.7204], ["V", "1a", 0.6096, 0.5536, 0.448], ["V", "1a", 0.6242, 0.3591, 0.829], ["V", "1a", 0.7264, 0.8952, 0.3476], ["V", "1a", 0.7481, 0.6953, 0.719], ["O", "1a", 0.0328, 0.6251, 0.6992], ["O", "1a", 0.0863, 0.3896, 0.019], ["O", "1a", 0.157, 0.0966, 0.3213], ["O", "1a", 0.1801, 0.8869, 0.6063], ["O", "1a", 0.2015, 0.7246, 0.9041], ["O", "1a", 0.1545, 0.5222, 0.2663], ["O", "1a", 0.1658, 0.3569, 0.5638], ["O", "1a", 0.2073, 0.1484, 0.8602], ["O", "1a", 0.2801, 0.867, 0.1475], ["O", "1a", 0.3248, 0.6182, 0.473], ["O", "1a", 0.3602, 0.4138, 0.7783], ["O", "1a", 0.501, 0.8234, 0.3858], ["O", "1a", 0.5306, 0.6264, 0.7022], ["O", "1a", 0.5628, 0.3861, 0.017], ["O", "1a", 0.6224, 0.099, 0.3152], ["O", "1a", 0.6867, 0.8821, 0.5992], ["O", "1a", 0.7018, 0.7327, 0.9021], ["O", "1a", 0.6548, 0.524, 0.2658], ["O", "1a", 0.6846, 0.3611, 0.566], ["O", "1a", 0.7265, 0.1485, 0.8553], ["O", "1a", 0.7798, 0.8649, 0.151], ["O", "1a", 0.8281, 0.6184, 0.4718], ["O", "1a", 0.8564, 0.4209, 0.79], ["O", "1a", 0.9979, 0.8361, 0.3825]], "relaxed_in": "r²SCAN", "starting_structure": "a calculated one from the Materials Project"}, "values": {"band_gap_eV": 0.81, "gap_type": "direct", "valence_top_at": "zone-boundary point k = (0, 0, 0.5)", "conduction_bottom_at": "zone-boundary point k = (0, 0, 0.5)", "least_direct_gap_eV": 0.81, "sizes_of_the_largest_moments_within_atomic_spheres_μB": {"Ag": 0.47, "O": 0.14}}, "ground_state": {"method": "r²SCAN", "program": "dft", "energy_above_hull_meV_per_atom": 31, "band_gap_eV": 0.1, "magnetic_order": "ferrimagnetic"}, "notes_on_the_results": {"notes": ["Both edges belong to the spin of the negative moments.", "The remaining notes are on the crystal's structure and ground state.", "Its opposed Ag moments are equal, as in an antiferromagnet, and it counts as ferrimagnetic only because no symmetry relates their sites."]}, "run_times": {"this_property": ["HSE06 single point with band energies, 3 runs (38 atoms, 18 k-points, bands at 7 k-points, spin-polarised): 1.7 to 2.7 min each on 32 vCPUs (AMD EPYC), summing to 6.9 min.", "PBEsol+U single point, 2 runs (38 atoms, 8 k-points, spin-polarised): 32 to 34 s each on 4 vCPUs (AMD EPYC).", "PBEsol+U search for the lowest filling of the orbitals (38 atoms, 8 k-points, spin-polarised, light settings): 58 s on 4 vCPUs (AMD EPYC).", "Together these used 3.8 vCPU-hours."]}}